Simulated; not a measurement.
{"formula": "HfTa4Ir5", "space_group": "P4/mmm", "property": "electric field gradients and quadrupole couplings", "method": {"name": "r²SCAN", "program": "dft", "known_error": "In our tests on 74 crystals, 83 quadrupole couplings of various elements lay typically 10% from the measured ones, and within 25% four times in five, though small ones can be far off."}, "notes": ["Spin–orbit coupling is left out, which can move the gradients at and beside Hf, Ta and Ir. In our tests it moved some heavy elements' by next to nothing, and Bi's in Bi₂Se₃ by over half."], "caution": "Some of these results are doubtful; see the notes after them.", "values": {"sites": null}, "structure": {"cell": {"a": 2.903, "c": 19.085}, "sites": [["Hf", "1a", 0, 0, 0], ["Ta", "2g", 0, 0, 0.2006], ["Ta", "2g", 0, 0, 0.4003], ["Ir", "1d", 0.5, 0.5, 0.5], ["Ir", "2h", 0.5, 0.5, 0.1028], ["Ir", "2h", 0.5, 0.5, 0.3001]], "relaxed_in": "r²SCAN", "starting_structure": "a calculated one from the Alexandria database"}, "ground_state": {"method": "r²SCAN", "program": "dft", "energy_above_hull_meV_per_atom": 51, "magnetic_order": "none"}, "notes_on_the_results": {"notes": ["The gradients are for atoms at rest. Vzz is the tensor's principal value of largest size, in 10²¹ V/m², and η its asymmetry. C_Q is the size of eQVzz/h, for ¹⁹¹Ir, which has spin 3/2 and Q = +816 mb (Stone, IAEA, INDC(NDS)-0833, 2021). A site's number counts its element's sites in the structure's order. None is given as a value, since a gradient at Ir didn't settle.", "At Ir1, Vzz = −1.52 along c and η = 0, so ¹⁹¹Ir has C_Q = 30.0 MHz and its NQR line at 15.0 MHz.", "At Ir2, Vzz = +5.92 along c and η = 0, so ¹⁹¹Ir has C_Q = 117 MHz and its NQR line at 58.4 MHz.", "The gradient at Ir3 didn't settle, since its Vzz of about −0.20 changes by 0.12 on a coarser mesh of k-points.", "By Löwdin's projections, Ir1's d orbitals hold 7.92 electrons, and dxy + dx²−y² − (dxz + dyz)/2 − dz² is −0.02, with z along the axis of Vzz; Ir2's d orbitals hold 7.93 electrons, and dxy + dx²−y² − (dxz + dyz)/2 − dz² is −0.02, with z along the axis of Vzz. These counts move charge from anions to cations, so they compare only between sites with like neighbours, and to about 0.03 electron. A positive imbalance makes Vzz more positive, but uneven p orbitals, which aren't counted, often outweigh it.", "Vzz at other sites: Hf −7.18, Ta1 +4.43, Ta2 +4.45.", "At another element's site that isn't called unsure, a coarser mesh of k-points may change the gradient by up to a quarter, or by 0.04 × 10²¹ V/m² where it is small."]}, "run_times": {"this_property": ["r²SCAN single point with electric field gradients (10 atoms, 2,352 k-points, 800 eV cutoff): 85 s on 16 vCPUs (AMD EPYC).", "r²SCAN single point with electric field gradients (10 atoms, 1,156 k-points, 800 eV cutoff): 5.0 min on 4 vCPUs (Intel Xeon).", "r²SCAN single point (10 atoms, 576 k-points): 30 s on 4 vCPUs (AMD EPYC).", "Together these used 45 vCPU-minutes."]}}